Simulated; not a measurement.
{"material": "amorphous Al₀.₆Ta₀.₄O₁.₆₃N₀.₁₈ on monolayer MoTe₂", "family": "amorphous insulators on monolayer channels", "design": {"channel": "MoTe2", "host": "Al", "guest": "Ta", "share": 0.4, "nitrogen": 0.1}, "what": "one cell of amorphous Al₀.₆Ta₀.₄O₁.₆₃N₀.₁₈", "formula": "Al24Ta16N8O64", "method": "Quenched from the melt with the learned potential PET-MAD, which also gave the vibrations, and relaxed with its cell in r²SCAN (our DFT code). The gap with vibrations is from one snapshot, so its difference from the gap at rest is noisy. A gap is at Γ. It passes over one filled level for every 20 anions, and up to as many empty ones that are spread over fewer than ten atoms. The optical permittivity is from r²SCAN in VASP.", "check_against_measurements": {"summary": "This method failed its check, against 20 barriers for holes by photoemission on MoS₂ and WS₂ of one or more layers. A change of insulator was 1.31 eV off (root mean square), where 0.5 was allowed and predicting no change gives 1.28. The values were 1.0 eV off, and the worst, one each of TiO₂ and ZnO, 2.5 eV. Three changes of channel on silica were 0.95 eV off, against 0.57. Six conduction edges by internal photoemission were from 0.4 eV too low to 1.4 eV too high. These figures are from before hydrogen was tethered to the anions in the melt. The channel's gap, which the barrier for electrons subtracts, is unchecked, as are the density, the permittivity and the bonds.", "properties": {}}, "caveats": ["By our own rule, a cell is partly crystallised if its cations' strongest Bragg peak is over half a perfect crystal's. Glassy ones have 0.15 to 0.4 of it, and some lie between.", "The hybrid's gaps of these glasses can miss those of real films by about 2 eV either way. Silica's is 9.9 eV against a measured 8.9 (Afanas'ev and Stesmans, 2000)."], "quench_ps": 14.1, "partly_crystallised": false, "density_g_cm3": 4.99, "optical_permittivity_zz": 3.277, "gap_ev": {"r2scan": 3.712, "hse06": 4.674, "dielectric_dependent_pbe0": 5.905, "dielectric_dependent_pbe0_with_vibrations": 5.378}, "cations": {"Al": {"anions_around": 4.167, "median_bond_angstrom": 1.794}, "Ta": {"anions_around": 5.5, "median_bond_angstrom": 1.96}}, "largest_force_left_ev_angstrom": 0.045, "structure_from_learned_potential": {"lattice_angstrom": [[11.603, 0.0, 0.0], [0.0, 11.603, 0.0], [0.0, 0.0, 11.603]], "sites_fractional": [["Al", 0.152, 0.281, 0.4108], ["O", 0.4478, 0.648, 0.3222], ["Ta", 0.4962, 0.5213, 0.2411], ["O", 0.2347, 0.2748, 0.2826], ["Ta", 0.7813, 0.8141, 0.6627], ["Al", 0.0015, 0.0719, 0.4728], ["Al", 0.1084, 0.9094, 0.6858], ["O", 0.3865, 0.0985, 0.6468], ["O", 0.6606, 0.2633, 0.1749], ["N", 0.0986, 0.9666, 0.831], ["O", 0.2647, 0.1859, 0.4696], ["Al", 0.7681, 0.0635, 0.5349], ["Ta", 0.3631, 0.9365, 0.1445], ["O", 0.8578, 0.6414, 0.6882], ["O", 0.018, 0.234, 0.4636], ["O", 0.626, 0.0839, 0.7649], ["O", 0.6491, 0.7086, 0.6814], ["Ta", 0.028, 0.2667, 0.9941], ["O", 0.3023, 0.6773, 0.1126], ["Al", 0.6876, 0.3852, 0.5701], ["O", 0.1038, 0.8923, 0.1664], ["O", 0.7703, 0.8674, 0.8098], ["Al", 0.5184, 0.1951, 0.1766], ["Al", 0.5751, 0.2507, 0.4245], ["O", 0.6783, 0.9454, 0.2834], ["O", 0.8221, 0.4707, 0.8242], ["O", 0.1331, 0.0237, 0.5895], ["O", 0.7155, 0.9328, 0.5834], ["O", 0.7737, 0.511, 0.517], ["O", 0.86, 0.0065, 0.4251], ["Ta", 0.6311, 0.9215, 0.1322], ["Ta", 0.5306, 0.163, 0.664], ["O", 0.7919, 0.3055, 0.6572], ["O", 0.6241, 0.4561, 0.6954], ["O", 0.9887, 0.4075, 0.6186], ["Al", 0.1638, 0.9374, 0.3013], ["Al", 0.793, 0.8838, 0.3649], ["O", 0.7044, 0.7777, 0.1216], ["Ta", 0.9367, 0.9318, 0.8504], ["O", 0.1033, 0.4414, 0.2346], ["N", 0.3578, 0.4751, 0.168], ["O", 0.2261, 0.6289, 0.3769], ["Ta", 0.6828, 0.5889, 0.7819], ["Al", 0.7543, 0.3014, 0.0583], ["O", 0.7405, 0.4518, 0.0579], ["O", 0.4891, 0.8368, 0.1131], ["Al", 0.1826, 0.6613, 0.8151], ["Al", 0.1932, 0.0497, 0.9278], ["Ta", 0.914, 0.5716, 0.9357], ["Ta", 0.0776, 0.6749, 0.3946], ["O", 0.7759, 0.7544, 0.4473], ["Al", 0.2405, 0.1318, 0.6088], ["N", 0.0236, 0.6664, 0.8621], ["O", 0.6866, 0.0185, 0.0145], ["Ta", 0.9645, 0.5095, 0.1989], ["Al", 0.9291, 0.2699, 0.5843], ["Al", 0.7175, 0.0937, 0.8868], ["O", 0.2846, 0.9575, 0.0116], ["Al", 0.2314, 0.382, 0.1781], ["O", 0.8867, 0.8404, 0.2555], ["O", 0.992, 0.4522, 0.0264], ["O", 0.4091, 0.2494, 0.0958], ["O", 0.5301, 0.5702, 0.8482], ["O", 0.9689, 0.2879, 0.8455], ["N", 0.539, 0.5883, 0.0883], ["O", 0.1593, 0.7634, 0.6994], ["O", 0.0216, 0.6337, 0.5529], ["O", 0.4764, 0.1826, 0.3286], ["N", 0.3722, 0.4206, 0.9201], ["O", 0.2818, 0.1633, 0.8891], ["O", 0.8976, 0.1213, 0.5944], ["O", 0.065, 0.6692, 0.2235], ["O", 0.1782, 0.255, 0.6763], ["O", 0.9251, 0.5843, 0.3566], ["Ta", 0.9788, 0.7983, 0.1395], ["O", 0.0928, 0.053, 0.3587], ["O", 0.9271, 0.8687, 0.0008], ["Ta", 0.7073, 0.6158, 0.0792], ["Ta", 0.1815, 0.411, 0.6388], ["O", 0.3446, 0.4407, 0.6642], ["O", 0.7292, 0.2499, 0.9124], ["O", 0.72, 0.311, 0.427], ["O", 0.2962, 0.8414, 0.2716], ["O", 0.0965, 0.8291, 0.4024], ["O", 0.5013, 0.2746, 0.781], ["O", 0.6268, 0.1256, 0.5207], ["O", 0.8946, 0.2473, 0.0776], ["O", 0.8583, 0.3992, 0.246], ["O", 0.1761, 0.4149, 0.4799], ["O", 0.3082, 0.6539, 0.89], ["Al", 0.0083, 0.706, 0.6973], ["Al", 0.7116, 0.3826, 0.288], ["O", 0.1495, 0.5338, 0.7373], ["N", 0.8935, 0.6359, 0.0975], ["O", 0.5531, 0.3885, 0.3254], ["N", 0.9515, 0.8566, 0.6811], ["Al", 0.7769, 0.6122, 0.3959], ["O", 0.1857, 0.3257, 0.043], ["Al", 0.3227, 0.2755, 0.9763], ["Al", 0.3248, 0.1633, 0.3319], ["Ta", 0.456, 0.4307, 0.7808], ["Al", 0.9086, 0.5327, 0.5881], ["N", 0.7479, 0.6486, 0.9234], ["O", 0.8624, 0.0724, 0.8505], ["O", 0.5002, 0.0429, 0.1509], ["O", 0.2893, 0.0435, 0.2513], ["Al", 0.3111, 0.6896, 0.2645], ["O", 0.5422, 0.3092, 0.5626], ["O", 0.082, 0.1198, 0.0071], ["Ta", 0.3851, 0.5752, 0.0138], ["Al", 0.824, 0.3194, 0.8086], ["O", 0.6931, 0.5523, 0.2792]]}, "structure_after_r2scan": {"lattice_angstrom": [[11.128, -0.401, -0.263], [-0.401, 12.02, 0.248], [-0.263, 0.248, 11.664]], "sites_fractional": [["Al", 0.1547, 0.281, 0.4138], ["O", 0.445, 0.6065, 0.3215], ["Ta", 0.5218, 0.5101, 0.2393], ["O", 0.2301, 0.2688, 0.2847], ["Ta", 0.7641, 0.8101, 0.6497], ["Al", 0.987, 0.0812, 0.4766], ["Al", 0.1018, 0.9137, 0.6864], ["O", 0.3711, 0.0955, 0.6626], ["O", 0.6783, 0.2528, 0.1722], ["N", 0.0895, 0.9702, 0.8255], ["O", 0.2674, 0.1873, 0.4744], ["Al", 0.746, 0.0529, 0.53], ["Ta", 0.3539, 0.9363, 0.1546], ["O", 0.8495, 0.6323, 0.6801], ["O", 0.0112, 0.2368, 0.4588], ["O", 0.6182, 0.0918, 0.7682], ["O", 0.6375, 0.6968, 0.6795], ["Ta", 0.0406, 0.244, 0.9913], ["O", 0.2848, 0.6206, 0.1219], ["Al", 0.6765, 0.4008, 0.5823], ["O", 0.1215, 0.8999, 0.1752], ["O", 0.7579, 0.8599, 0.7986], ["Al", 0.5263, 0.1809, 0.1743], ["Al", 0.5892, 0.2469, 0.426], ["O", 0.6726, 0.9122, 0.2736], ["O", 0.8297, 0.4707, 0.833], ["O", 0.1123, 0.0323, 0.5879], ["O", 0.686, 0.9233, 0.5778], ["O", 0.7643, 0.5093, 0.5032], ["O", 0.8448, 0.9992, 0.4302], ["Ta", 0.6252, 0.9153, 0.1182], ["Ta", 0.5223, 0.1674, 0.6654], ["O", 0.7822, 0.3141, 0.6567], ["O", 0.6193, 0.4579, 0.6995], ["O", 0.9781, 0.4098, 0.5924], ["Al", 0.1432, 0.9616, 0.3109], ["Al", 0.7941, 0.8763, 0.3622], ["O", 0.7054, 0.7867, 0.088], ["Ta", 0.9201, 0.9306, 0.8484], ["O", 0.1344, 0.4664, 0.2499], ["N", 0.3901, 0.4362, 0.1624], ["O", 0.2353, 0.6413, 0.4029], ["Ta", 0.6902, 0.5858, 0.7842], ["Al", 0.7614, 0.3155, 0.0504], ["O", 0.74, 0.459, 0.0609], ["O", 0.4715, 0.8517, 0.0801], ["Al", 0.192, 0.6593, 0.8018], ["Al", 0.1672, 0.05, 0.9382], ["Ta", 0.9252, 0.574, 0.9428], ["Ta", 0.0893, 0.6955, 0.4083], ["O", 0.7798, 0.7529, 0.4539], ["Al", 0.2281, 0.1389, 0.6131], ["N", 0.034, 0.6609, 0.8557], ["O", 0.6805, 0.0308, 0.0159], ["Ta", 0.9888, 0.5257, 0.2042], ["Al", 0.8896, 0.2751, 0.5447], ["Al", 0.7163, 0.1062, 0.8907], ["O", 0.2763, 0.9796, 0.0194], ["Al", 0.2376, 0.3853, 0.1907], ["O", 0.897, 0.8373, 0.2623], ["O", 0.0098, 0.476, 0.0466], ["O", 0.4229, 0.2197, 0.0731], ["O", 0.5359, 0.5582, 0.8518], ["O", 0.9796, 0.2933, 0.8458], ["N", 0.5403, 0.5952, 0.0858], ["O", 0.1607, 0.7764, 0.7019], ["O", 0.0225, 0.6477, 0.5579], ["O", 0.4796, 0.1948, 0.3217], ["N", 0.3612, 0.4151, 0.9192], ["O", 0.2162, 0.1895, 0.9079], ["O", 0.8744, 0.1292, 0.5851], ["O", 0.0859, 0.6861, 0.2357], ["O", 0.1774, 0.2598, 0.6716], ["O", 0.9353, 0.5973, 0.3617], ["Ta", 0.9849, 0.8018, 0.1441], ["O", 0.0671, 0.0665, 0.3544], ["O", 0.9331, 0.8665, 0.0006], ["Ta", 0.7146, 0.6265, 0.0792], ["Ta", 0.169, 0.4111, 0.6329], ["O", 0.3448, 0.4467, 0.6616], ["O", 0.7345, 0.2565, 0.9087], ["O", 0.7584, 0.2747, 0.4276], ["O", 0.3275, 0.8107, 0.251], ["O", 0.1185, 0.8469, 0.412], ["O", 0.4907, 0.2758, 0.7722], ["O", 0.6077, 0.122, 0.5225], ["O", 0.9072, 0.2668, 0.0736], ["O", 0.8788, 0.4117, 0.2548], ["O", 0.1878, 0.4105, 0.4775], ["O", 0.3169, 0.6479, 0.892], ["Al", 0.0006, 0.7118, 0.6994], ["Al", 0.7459, 0.3412, 0.2877], ["O", 0.1547, 0.5374, 0.7219], ["N", 0.908, 0.6462, 0.1028], ["O", 0.6057, 0.389, 0.329], ["N", 0.9407, 0.853, 0.6788], ["Al", 0.7817, 0.6213, 0.3892], ["O", 0.1825, 0.323, 0.0627], ["Al", 0.3148, 0.2788, 0.9873], ["Al", 0.3223, 0.1618, 0.3383], ["Ta", 0.4509, 0.4264, 0.7844], ["Al", 0.9085, 0.5376, 0.5798], ["N", 0.7639, 0.6492, 0.9198], ["O", 0.8555, 0.0678, 0.8503], ["O", 0.505, 0.0322, 0.1753], ["O", 0.291, 0.0293, 0.2821], ["Al", 0.309, 0.6659, 0.2668], ["O", 0.5478, 0.3102, 0.5504], ["O", 0.0462, 0.0932, 0.02], ["Ta", 0.3816, 0.5584, 0.015], ["Al", 0.8335, 0.3277, 0.8038], ["O", 0.703, 0.5964, 0.2586]]}, "run_times": ["r²SCAN and HSE06 on the channel in our DFT code, 2 runs (3 to 12 atoms): 17 to 235 s each on 16 vCPUs (AMD EPYC, Intel Xeon).", "melt, quench and vibrations of the glass with PET-MAD, 6 runs (112 atoms): 1,071 to 1,195 s each on 4 vCPUs (Intel Xeon).", "r²SCAN relaxation of the glass in our DFT code, 6 runs (112 atoms): 168 to 369 s each on 16 vCPUs (AMD EPYC, Intel Xeon).", "levels of the glass in our DFT code, once with HSE06 and twice with dielectric-dependent PBE0, 6 runs (112 atoms): 182 to 324 s each on 16 vCPUs (AMD EPYC).", "melt and quench of the film with PET-MAD, 16 runs (166 atoms): 1,031 to 3,169 s each on 4 vCPUs (AMD EPYC, Intel Xeon).", "relaxation of the sheet on the film with PET-MAD and D3, 16 runs (202 atoms): 475 to 1,408 s each on 4 vCPUs (AMD EPYC, Intel Xeon).", "r²SCAN+rVV10 relaxation of the stack in our DFT code, 16 runs (202 atoms): 98 to 192 s each on 16 vCPUs (AMD EPYC, Intel Xeon)."]}